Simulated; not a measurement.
{"what": "The passage of one Na atom through monolayer h-BN with a 21.8° tilt boundary of pentagons and heptagons, with B–B bonds.", "series": ["Metals through monolayer h-BN with a 21.8° tilt boundary of pentagons and heptagons, with B–B bonds (the metal changes)", "Na through openings in monolayer h-BN (the opening changes)"], "method": "Plane-wave PAW DFT in our DFT code, with a smooth cutoff about 510 eV, Gaussian smearing of 0.01 eV, a dipole correction and a search for lower electronic states at each minimum and top. Structures, and every value that names no other method, are from r²SCAN+rVV10 on Γ alone, at its own lattice constant. The values of HSE06+rVV10, rev-vdW-DF2, RPBE are single points at those structures, and not their own minima or saddles. HSE06's rVV10 has our DFT code's own fitted damping. RPBE has no dispersion. The periodic cell is neutral, with one guest, and the sheet free-standing, with no substrate, metal film or field. Energies are static, with no zero-point or thermal terms, and with collinear spin and no spin–orbit coupling.", "search": "The learned potential PET-MAD-S 1.6 proposed the structures: it dropped the atom on up to ten spots of each face (or of one, where they're alike) and put it at 16 random places in the sheet, all within 2.3 Å of the defect's middle, and relaxed 15 ways through, of which 2 had their minima relaxed in DFT. The minima and tops given here were then relaxed in r²SCAN+rVV10, with every atom free and the cell fixed, the tops by a climbing elastic band. The atom was also dropped into the widest channel in r²SCAN+rVV10 itself. The path is the lowest over all those hops, which may be joined through copies by symmetry. Hops that looked far lower than the highest weren't climbed. No path was tried on which the atom stays behind in place of one of the sheet's, so a lower route may exist.", "lab_check": "The barriers are unchecked, as we found no measured one for a metal's passage through a known opening. Against related measurements, mostly on supported sheets or bulk crystals, r²SCAN+rVV10 missed two of our marks. Taking a top under the free atom's energy plus 0.3 eV as passable, it gave 4 of 5 reported outcomes (3 of them inferred with DFT's help), but not the only one that was blocked, Au at bilayer silica. For K on graphene it gave a binding 46% (0.46 eV) stronger, and a height just over 7% lower, than those on graphite, against marks of 25% and 7%. It met our marks on 6 bond lengths in graphene's holes (1.2% off on average; 4 are EXAFS fits of N-doped carbon powders) and on adatoms' sites and magnetism (5 of 6 right, but not Co's site).", "known_errors": "The search can miss a lower path or minimum. A second one, with other random starts and twice the effort, moved 5 of 58 random cases' barriers by over 0.1 eV: one down by 0.4 eV (53%), and four up by 8 to 14%. Another learned potential led DFT to a barrier over 0.1 eV lower in 2 of 27 (by 4 to 5%), and to such a deeper minimum in 1 of 28 (by 7% of its binding). Cells about twice as large moved 10 barriers by 0.05 eV on average (1.5% of their mean, but 45% of the smallest), and their binding energies by up to 7%, though the cases that depend most on the k-mesh weren't among them. In 4 cases VASP, on the same structures, differed by up to 0.02 eV in the barrier (at most 8%) and up to 0.13 eV in the binding energy (29% of that one).", "definitions": "A minimum counts if the guest has pulled none of the sheet's atoms from its place and lies within 3.1 Å of the defect's axis, or else only where no other was found. A landing is the lowest such one that an atom dropped from that side relaxed into, which can lie within the sheet, or at which the proposed paths stopped at over 0.5 Å from the middle on that side, if the way from there has the same top. A barrier is the path's top over that landing, so it leaves out the energy to get away again afterwards. The binding energy is the free atom's and the empty sheet's, less that of the deepest minimum that counts, which needn't lie on the path. A height is over the sheet's middle plane, as that lies about the atom. The solid metal is bcc Na.", "empty_sheet": {"cell": "B48N48", "unstrained_lattice_constant_A": 2.499, "faces_are_alike": false, "widest_straight_channel_radius_to_the_nuclei_A": 1.59, "buckling_A": 2.13, "cell_moment_muB": {"r²SCAN+rVV10": 0.0, "HSE06+rVV10": 0.0, "rev-vdW-DF2": 0.0, "RPBE": 0.0}, "highest_filled_and_lowest_empty_level_from_the_upper_vacuum_eV": {"r²SCAN+rVV10": [-5.38, -2.05], "HSE06+rVV10": [-5.95, -1.81]}, "about": "The cell holds two opposed boundaries, 9.7 Å apart, and its sides were relaxed before the guest came. The second has the other element's like bonds, and the levels can be its."}, "free_atom_moment_muB": {"r²SCAN+rVV10": 1.0, "HSE06+rVV10": 1.0, "rev-vdW-DF2": 1.0, "RPBE": 1.0}, "energies": {"barrier_from_above_eV": {"r²SCAN+rVV10": 5.88, "HSE06+rVV10": 6.12, "rev-vdW-DF2": 6.0, "RPBE": 5.8}, "barrier_from_below_eV": {"r²SCAN+rVV10": 5.68, "HSE06+rVV10": 6.0, "rev-vdW-DF2": 5.83, "RPBE": 5.63}, "binding_energy_eV": {"r²SCAN+rVV10": 0.37, "HSE06+rVV10": 0.28, "rev-vdW-DF2": 0.36, "RPBE": 0.15}, "top_over_the_free_atom_eV": {"r²SCAN+rVV10": 5.51, "HSE06+rVV10": 5.84, "rev-vdW-DF2": 5.64, "RPBE": 5.65}, "deepest_minimum_over_the_solid_metal_eV": {"r²SCAN+rVV10": 0.76}, "top_over_the_solid_metal_eV": {"r²SCAN+rVV10": 6.64}, "deepest_minimum_over_an_adatom_on_the_perfect_sheet_eV": {"r²SCAN+rVV10": -0.23, "HSE06+rVV10": -0.14, "rev-vdW-DF2": -0.21, "RPBE": -0.17}, "top_over_an_adatom_on_the_perfect_sheet_eV": {"r²SCAN+rVV10": 5.65, "HSE06+rVV10": 5.97, "rev-vdW-DF2": 5.79, "RPBE": 5.63}}, "agreement": {"barrier_from_above": "The 4 functionals span 0.32 eV (5% of r²SCAN+rVV10's value), and agree on the sign.", "binding_energy": "The 4 functionals span 0.22 eV (59% of r²SCAN+rVV10's value), and agree on the sign.", "top_over_the_free_atom": "The 4 functionals span 0.33 eV (6% of r²SCAN+rVV10's value), and agree on the sign."}, "rates": {"about": "log₁₀ of the passages a second of an atom at the upper landing, by Arrhenius's law with an assumed, and not calculated, attempt frequency of 10¹³ per second. It leaves out getting away on the far side, and the atom's leaving by easier ways.", "at_100_C": {"r²SCAN+rVV10": -66.4, "HSE06+rVV10": -69.7, "rev-vdW-DF2": -68.0, "RPBE": -65.3, "spread_in_decades": 4.3}, "at_400_C": {"r²SCAN+rVV10": -31.0, "HSE06+rVV10": -32.8, "rev-vdW-DF2": -31.9, "RPBE": -30.4, "spread_in_decades": 2.4}}, "landing_from_above": {"height_A": 2.45, "nearest_neighbours_A": {"N": [2.73], "B": [2.8, 2.8]}, "guest_hirshfeld_moment_muB": 0.43, "guest_bader_charge_e": 0.54, "largest_move_of_a_sheet_atom_A": 0.09, "cell_moment_muB": {"r²SCAN+rVV10": 1.0, "HSE06+rVV10": 1.0, "rev-vdW-DF2": 1.0, "RPBE": 1.0}, "highest_filled_and_lowest_empty_level_from_the_upper_vacuum_eV": {"r²SCAN+rVV10": [-2.85, -2.01], "HSE06+rVV10": [-2.97, -1.88]}}, "landing_from_below": {"height_A": -3.63, "nearest_neighbours_A": {"B": [3.9, 3.9, 4.09]}, "guest_hirshfeld_moment_muB": 0.79, "guest_bader_charge_e": 0.13, "largest_move_of_a_sheet_atom_A": 0.02, "cell_moment_muB": {"r²SCAN+rVV10": 1.0, "HSE06+rVV10": 1.0, "rev-vdW-DF2": 1.0, "RPBE": 1.0}, "highest_filled_and_lowest_empty_level_from_the_upper_vacuum_eV": {"r²SCAN+rVV10": [-3.19, -2.12], "HSE06+rVV10": [-3.27, -2.01]}}, "top_of_the_path": {"height_A": -0.02, "nearest_neighbours_A": {"N": [1.98, 2.25, 2.52], "B": [2.1, 2.32, 2.4, 2.43, 2.57]}, "guest_hirshfeld_moment_muB": 0.07, "guest_bader_charge_e": 0.83, "sheet_bonds_opened": ["B–N from 1.52 to 3.89 Å"], "largest_move_of_a_sheet_atom_A": 2.52, "cell_moment_muB": {"r²SCAN+rVV10": 1.0, "HSE06+rVV10": 1.0, "rev-vdW-DF2": 1.0, "RPBE": 1.0}, "highest_filled_and_lowest_empty_level_from_the_upper_vacuum_eV": {"r²SCAN+rVV10": [-5.19, -3.0], "HSE06+rVV10": [-5.84, -2.75]}, "energy_of_bending_the_sheet_alone_eV": 7.64}, "path": {"about": "From above to below, in r²SCAN+rVV10. Energies count from the landing from above, and the images' include the smearing's entropy.", "steps": [{"minimum_eV": 0.0, "height_A": 2.45, "nearest_neighbours_A": {"N": [2.73], "B": [2.8, 2.8]}}, {"hop": "climbed", "top_eV": 5.88, "images_height_A": [2.45, 2.48, 2.5, 2.19, -0.02, -2.31, -2.9, -3.56, -3.63], "images_eV": [0.0, 0.2, 0.51, 1.63, 5.88, 1.07, 0.62, 0.3, 0.2], "images_cell_moment_muB": [1.0, 1.0, 1.0, 1.0, 1.0, 1.0, 1.0, 1.0, 1.0]}, {"minimum_eV": 0.2, "height_A": -3.63, "nearest_neighbours_A": {"B": [3.9, 3.9, 4.09]}}], "crosses_this_far_from_the_axis_A": 0.9, "higher_paths_tops_eV": [6.31]}, "structures": {"about": "Cartesian positions in Å, from r²SCAN+rVV10, of the guest and of 24 of the sheet's atoms about its way.", "cell": [[13.252, 0.0, 0.0], [0.0, 19.331, 0.0], [0.0, 0.0, 14.0]], "empty": ["N 2.84 1.18 1.08", "B 0.93 -3.14 0.40", "B 1.44 0.83 1.02", "B 1.44 -0.83 1.02", "N 0.45 -1.79 0.70", "B 3.67 0.00 1.03", "N 2.84 -1.18 1.08", "N 2.35 -3.44 0.35", "B 3.33 -2.42 0.64", "B -0.96 -1.41 0.66", "N -3.78 -1.18 1.08", "B -3.30 -2.42 0.64", "N -1.87 -2.55 0.48", "B -2.95 0.00 1.03", "N -1.51 0.00 0.80", "N -3.78 1.18 1.08", "B -3.30 2.42 0.64", "N 0.00 -4.20 0.11", "B -1.41 -3.88 0.17", "N -1.87 2.55 0.48", "B -1.41 3.88 0.17", "N 0.45 1.79 0.70", "B -0.96 1.41 0.66", "B 0.93 3.14 0.40"], "landing_from_above": ["Na -0.18 -0.03 3.24", "N 2.85 1.17 1.13", "B 0.93 -3.13 0.36", "B 1.44 0.82 1.12", "B 1.44 -0.83 1.10", "N 0.44 -1.79 0.69", "B 3.68 -0.01 1.05", "N 2.85 -1.18 1.10", "N 2.35 -3.43 0.31", "B 3.33 -2.41 0.62", "B -0.96 -1.42 0.63", "N -3.78 -1.18 1.08", "B -3.30 -2.41 0.60", "N -1.87 -2.54 0.41", "B -2.95 -0.01 1.06", "N -1.50 0.00 0.85", "N -3.78 1.17 1.12", "B -3.30 2.41 0.66", "N 0.00 -4.18 0.04", "B -1.41 -3.88 0.10", "N -1.87 2.54 0.48", "B -1.41 3.88 0.18", "N 0.44 1.79 0.74", "B -0.96 1.41 0.66", "B 0.93 3.13 0.43"], "landing_from_below": ["Na 2.09 0.00 -2.73", "N 2.84 1.18 1.10", "B 0.93 -3.14 0.40", "B 1.45 0.83 1.02", "B 1.45 -0.83 1.02", "N 0.45 -1.79 0.70", "B 3.68 0.00 1.04", "N 2.84 -1.18 1.09", "N 2.35 -3.44 0.35", "B 3.33 -2.42 0.64", "B -0.96 -1.41 0.66", "N -3.78 -1.18 1.08", "B -3.30 -2.42 0.63", "N -1.87 -2.55 0.47", "B -2.95 0.00 1.03", "N -1.51 0.00 0.80", "N -3.78 1.17 1.09", "B -3.30 2.42 0.65", "N 0.00 -4.20 0.10", "B -1.41 -3.88 0.16", "N -1.87 2.55 0.48", "B -1.41 3.89 0.18", "N 0.45 1.79 0.71", "B -0.96 1.41 0.67", "B 0.93 3.14 0.42"], "top_of_the_path": ["Na -0.72 -0.50 -0.16", "N 2.75 1.06 0.17", "B 1.04 -3.17 -1.26", "B 1.34 0.77 0.08", "B 1.46 -0.76 -0.94", "N 0.56 -1.80 -1.49", "B 3.64 0.03 -0.29", "N 2.86 -1.02 -0.90", "N 2.45 -3.42 -1.10", "B 3.40 -2.33 -0.96", "B -0.87 -1.78 -1.82", "N -3.62 -1.14 0.18", "B -3.22 -2.29 -0.57", "N -1.84 -2.54 -1.13", "B -2.95 -0.02 1.01", "N -1.64 0.15 1.46", "N -3.91 1.06 1.15", "B -3.39 2.38 1.19", "N 0.06 -4.22 -1.13", "B -1.36 -3.93 -1.02", "N -1.96 2.61 1.21", "B -1.47 3.92 1.01", "N 0.37 1.67 0.71", "B -1.09 1.42 1.21", "B 0.88 3.06 0.81"]}, "run_times": ["relaxation with r²SCAN+rVV10 in our DFT code (2 atoms): 4 s on 8 vCPUs (AMD EPYC).", "starting structures, relaxed by the learned potential PET-MAD-S 1.6 (96 atoms): 117 s on 4 vCPUs (AMD EPYC).", "relaxation with r²SCAN+rVV10 in our DFT code (96 atoms): 33 s on 16 vCPUs (AMD EPYC).", "r²SCAN+rVV10 relaxations in our DFT code, with searches for lower electronic states, 12 runs (96 to 97 atoms): 25 to 442 s each on 16 vCPUs (AMD EPYC, Intel Xeon).", "a search for resting places and paths, by the learned potential PET-MAD-S 1.6 (97 atoms): 925 s on 8 vCPUs (AMD EPYC).", "r²SCAN+rVV10 climbing elastic band in our DFT code, with a search for lower electronic states at its top, 2 runs (97 atoms): 1,213 to 2,870 s each on 16 vCPUs (AMD EPYC, Intel Xeon).", "single points in our DFT code, with searches for lower electronic states, by r²SCAN+rVV10, rev-vdW-DF2, RPBE, 5 runs (1 to 97 atoms): 56 to 257 s each on 16 vCPUs (AMD EPYC, Intel Xeon).", "HSE06+rVV10 single point in our DFT code, started from r²SCAN+rVV10's, with searches for lower electronic states, 5 runs (1 to 97 atoms): 15 to 38 s each on one H200.", "single points in our DFT code, with searches for lower electronic states, by r²SCAN+rVV10 (96 atoms): 203 s on 16 vCPUs (AMD EPYC).", "r²SCAN+rVV10 relaxation of the solid metal in our DFT code (1 atoms): 18 s on 8 vCPUs (AMD EPYC)."]}